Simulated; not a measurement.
{"step": "Al(CH3)2I* → Al(CH3)2* + I*", "face": "Al₃Ta(110)", "about": "Part of a network of reactions for the thermal atomic layer deposition of Al3Ta on itself. The slab was cut from the crystal at rev-vdW-DF2's lattice (a = 3.846, c = 8.550 Å), and is 8.1 Å thick, with its lowest 57% of atoms held and Al outermost. In rev-vdW-DF2 it had the lowest surface energy of 23 endings of 9 low-index faces that aren't polar, each in its smallest cell, at chemical potentials midway between those of the film's equilibria with its two neighbouring solids. In rev-vdW-DF2's tests of this slab with Cl, CO and an adatom, a finer k-mesh than the energies' moved an energy of adsorption by up to 0.01 eV (0.7%), a wider cell (where the site was the same) by 0.01 eV (0.6%), and more held layers by 0.04 eV (2.3%), where the percentages are of those energies' mean size.", "method": "Plane-wave PAW DFT in our DFT code. rev-vdW-DF2 made the structures and vibrations, from starts that learned potentials proposed, and r²SCAN+rVV10, optB88-vdW and RPBE are single points on those structures. optB88-vdW is close kin to rev-vdW-DF2, so their agreement shows little, and RPBE has no dispersion, so it binds large fragments too weakly. A star marks what is adsorbed. Each fragment is alone in its cell on a clean face, where a film that grows is crowded and rough. Energies are electronic, with no zero-point energy unless they say so. The slab is Al66Ta18, with its lowest 48 atoms held, in a cell of 1.40 nm² by 25 Å, with a dipole correction. Its k-mesh is 2×2 shifted for structures and 3×3 for energies, which are extrapolated from a Gaussian smearing of 0.2 eV. Each energy had a search for lower electronic states. rev-vdW-DF2's also tested for a magnet, and the other methods have spin only where it found one. Wavenumbers are with the slab held still, so by the reduced mass the stretch of a bond to one of its atoms is too low, by up to about half where that atom is much the lighter. Reactants and products are each at their lowest found, and apart, from runs that aren't among those timed here. Free molecules and solids were relaxed in rev-vdW-DF2 too, in cells and meshes of their own, and each method has one cutoff for them and the slab. Atoms count as bonded within 1.22 times the sum of their covalent radii plus 0.1 Å, and hollows of different stacking aren't told apart.", "search": "The learned potential PET-MAD began 18 scans and 40 guesses with the bonds half made, and refined the lowest, which it also tried at 24 other places. Another learned potential climbed from 32 copies of the lowest tops. DFT tried 2 of the lowest paths, and a lower one may exist. Moves between sites and conformers are taken to be faster than the step. One calculator jumped between all these structures, which is the likely cause of any warning on its trajectory's energy.", "known_errors": ["Against 15 barriers of small molecules on Ru, Rh, Ir and NiAl, derived from measurements (three are those of functionals that match molecular beams, one of them RPBE), the mean absolute error was 0.41 eV (46% of the mean size) in rev-vdW-DF2, 0.50 (55%) in r²SCAN+rVV10, 0.35 (39%) in optB88-vdW and 0.16 (18%) in RPBE. On average rev-vdW-DF2 put the 7 from the gas 0.56 eV (77%) too low, the 5 splittings on the surface 0.29 eV (31%) too low and the 3 recombinations 0.28 eV (22%) too high. In rev-vdW-DF2, 29 differences between them of over 0.2 eV (0.87 on average) were 58% off, and 86% had the right sign. So rev-vdW-DF2 missed our pass mark (0.2 eV and 25%, with differences under 50% off and 85% right in sign). RPBE met it. Trends between faces are barely tested. No measured case had a halogen, a precursor or a large ligand, or was on Mo or a silicide.", "In all 26 whole reactions that were checked against tabulated enthalpies (of metal halides, carbonyls and RuO₄), all four methods put the way from the gaseous precursor to the film too far uphill, by a mean 1.6 to 1.9 eV a molecule (47% to 57% of the mean size). Their spread doesn't show this error, and how it's shared among the steps is unknown.", "A random 162 steps were searched again on PET-MAD alone, about three times as hard and from another seed. In rev-vdW-DF2 its top was over 0.1 eV lower (about 14% of a typical barrier) in 24, and that much higher in 11. Only 10 of the lower ones were converged saddles that lead to the products, and those were at most 0.5 eV lower.", "As a test of the program alone, VASP made r²SCAN+rVV10 single points on the same structures for 1099 steps of smaller fragments without spin. Its barriers differed from our DFT code's by a mean 0.004 eV (0.6% of their mean size), and by at most 0.03."], "outcome": "The top is a saddle that was converged on DFT's forces, with a negative curvature along its mode. DFT relaxations from its two sides gave the structures before and after it. Those could stop at 0.05 eV/Å, so either may be a shelf and no true minimum.", "top_above_the_reactants_eV": {"rev-vdW-DF2": 0.25, "r²SCAN+rVV10": 0.28, "optB88-vdW": 0.26, "RPBE": 0.27, "range": "0.03 eV, 11% of their mean size (0.03 eV without RPBE)"}, "top_above_the_free_molecule_eV": {"rev-vdW-DF2": -1.37, "r²SCAN+rVV10": -1.5, "optB88-vdW": -1.32, "RPBE": -0.4, "range": "1.10 eV, 96% of their mean size (0.18 eV without RPBE)", "signs": "agree"}, "reaction_energy_eV": {"rev-vdW-DF2": 0.26, "r²SCAN+rVV10": 0.35, "optB88-vdW": 0.23, "RPBE": 0.13, "range": "0.22 eV, 91% of their mean size (0.12 eV without RPBE)", "signs": "agree"}, "rates": {"about": "By transition-state theory, at kT/h over the highest in free energy of the top and the two sides, with no tunnelling, diffusion or count of equivalent paths. Where two fragments meet, a constant is per site, and is to be multiplied by both coverages. The adsorbate's atoms vibrate harmonically on a rigid slab, with imaginary modes and those under 50 cm⁻¹ raised to that, which understates the entropy of what is loosely bound.", "°C": [200, 300, 400], "forward": {"rev-vdW-DF2_zero_point_change_to_the_top_eV": 0.0, "rev-vdW-DF2_prefactor_over_the_top_at_300_°C_per_s": "1.0e+12", "log10_rate_constant_per_s": {"rev-vdW-DF2": [9.3, 9.8, 10.1], "r²SCAN+rVV10": [9.0, 9.5, 9.9], "optB88-vdW": [9.2, 9.7, 10.1], "RPBE": [9.2, 9.7, 10.0], "range": [0.3, 0.3, 0.2], "range_without_RPBE": [0.3, 0.3, 0.2]}}, "backward": {"rev-vdW-DF2_zero_point_change_to_the_top_eV": 0.01, "rev-vdW-DF2_prefactor_over_the_top_at_300_°C_per_s": "1.9e+11", "log10_rate_constant_per_s": {"rev-vdW-DF2": [11.2, 11.2, 11.2], "r²SCAN+rVV10": [11.9, 11.8, 11.7], "optB88-vdW": [10.9, 11.0, 11.0], "RPBE": [9.8, 10.0, 10.2], "range": [2.1, 1.8, 1.5], "range_without_RPBE": [1.0, 0.8, 0.7]}}, "from_the_gas": {"about": "Of an ideal gas that is trapped at every collision, and then either leaves or takes this step, on 15 sites a nm².", "collisions_per_site_and_s_at_10_Pa": [6000.0, 5400.0, 5000.0], "log10_chance_per_collision": {"rev-vdW-DF2": [0.0, 0.0, 0.0], "r²SCAN+rVV10": [0.0, 0.0, 0.0], "optB88-vdW": [0.0, 0.0, 0.0], "RPBE": [-2.6, -3.2, -3.6], "range": [2.6, 3.2, 3.6], "range_without_RPBE": [0.0, 0.0, 0.0]}}}, "in_rev-vdW-DF2": {"apart": {"Al(CH3)2I*": "Al to 3 Al and 1 Ta; C to 1 Al; I to 1 Al", "Al(CH3)2*": "Al to 4 Al and 1 Ta", "I*": "I to 2 Al"}, "along_the_path": {"before": {"eV_against_the_top_on_the_structures_mesh": -0.08, "parting_Al1–I10_Å": 2.76, "bonded": "Al to 2 Al and 1 Ta; C to 1 Al; I to 1 Al"}, "top": {"eV_against_the_top_on_the_structures_mesh": 0.0, "parting_Al1–I10_Å": 3.44, "bonded": "Al to 3 Al and 1 Ta; C to 1 Al; I to 1 Al"}, "after": {"eV_against_the_top_on_the_structures_mesh": -0.03, "parting_Al1–I10_Å": 3.96, "bonded": "Al to 3 Al and 1 Ta; C to 1 Al; I to 2 Al"}}, "at_the_top": {"bonds_to_the_slab_Å": {"Al1–Al(s)": [2.62, 2.88, 3.15], "Al1–Ta(s)": [2.69], "C6–Al(s)": [2.14], "I10–Al(s)": [2.74]}, "own_bonds_Å": {"Al1–C2": 1.98, "Al1–C6": 2.31}, "bader_charge_e": -0.97, "bader_charges_e": {"Al1": 1.27, "C2": -0.71, "C6": -0.87, "I10": -0.69}, "work_function_eV": {"clean": 4.01, "with_it": 4.16}, "d_band_centre_of_the_bonded_atoms_when_clean_eV": 0.47, "largest_move_of_a_slab_atom_Å": 0.21, "wavenumbers_cm-1": "26i 29 73 98 109 119 142 183 195 210 243 280 384 544 596 627 640 679 1174 1203 1372 1380 1395 1398 2857 2915 2925 2992 3003 3006", "structure_Å": "Al1 0.00 0.00 1.41; C2 -0.84 -0.92 2.94; H3 -0.67 -2.01 2.94; H4 -1.93 -0.74 2.92; H5 -0.45 -0.54 3.90; C6 -0.53 2.07 2.27; H7 -0.40 3.17 2.22; H8 0.36 1.75 2.85; H9 -1.42 1.88 2.89; I10 2.74 -1.68 2.64; Ta(s) 0.53 -0.13 -1.23; Al(s) -0.87 2.14 0.16; Al(s) -0.85 -2.32 -0.07; Al(s) 1.94 1.99 -0.07; Al(s) 1.90 -2.28 0.10"}}, "notes": ["No barrier was sought between the gas and its adsorbed state.", "In r²SCAN+rVV10 the top lies below the reactants or the products, so the barrier is only the rise to the higher of those."], "run_times": ["a search for a fragment's poses with the learned potential PET-MAD (94 atoms): 569 s on 16 vCPUs (AMD EPYC).", "a search for a step's saddles with the learned potential PET-MAD (94 atoms): 735 s on 16 vCPUs (AMD EPYC).", "rev-vdW-DF2 search for a saddle and its ends in our DFT code, with the learned potential PET-MAD choosing the steps (94 atoms): 1,151 s on 16 vCPUs (Intel Xeon).", "rev-vdW-DF2 relaxation of a slab in our DFT code (84 atoms): 35 s on 16 vCPUs (AMD EPYC).", "rev-vdW-DF2 single point on a slab in our DFT code, with a search for lower electronic states, 3 runs (84 to 94 atoms): 18 to 378 s each on 16 vCPUs (AMD EPYC, Intel Xeon).", "r²SCAN+rVV10 single point on a slab in our DFT code, with a search for lower electronic states, 2 runs (84 to 94 atoms): 126 to 277 s each on 16 vCPUs (AMD EPYC).", "optB88-vdW single point on a slab in our DFT code, with a search for lower electronic states, 2 runs (84 to 94 atoms): 29 to 75 s each on 16 vCPUs (AMD EPYC).", "RPBE single point on a slab in our DFT code, with a search for lower electronic states, 2 runs (84 to 94 atoms): 28 to 47 s each on 16 vCPUs (AMD EPYC).", "searches for saddles and their ends with a learned potential, and not DFT (94 atoms): 27 s on one shared H100.", "rev-vdW-DF2 force constants of an adsorbate by finite differences in our DFT code, 2 runs (94 atoms): 424 to 584 s each on 16 vCPUs (AMD EPYC, Intel Xeon)."]}